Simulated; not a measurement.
{"formula": "LiMnO(PO4)", "space_group": "P-1", "property": "magnetic ordering temperature, exchange couplings and magnons", "method": {"name": "r²SCAN+U (U = 1.7 eV on Mn) fit to collinear orders' energies, with a classical Monte Carlo", "program": "The DFT code and UppASD 6.0.2", "known_error": "On oxides and fluorides with a U it was mostly too low, and came within a quarter of the measured ordering temperature for 7 of 9 in our first test but only 1 of 11 in a second, where it gave 0.1 to 2 times the measured one, and it was far too high for a ferromagnetic iodide."}, "notes": ["The couplings are from the energies of collinear orders, with the relaxed crystal held. 27 runs were made, in cells of up to 32 atoms. The k-meshes have 32 to 72 points.", "The magnons are from linear spin-wave theory without anisotropy.", "The Curie–Weiss temperature is much rougher than an ordering temperature, and can have the wrong sign where couplings compete.", "A coupling's neighbours are the number of such pairs that an atom of its first site has, on average.", "With the same couplings, quantum spins S would have mean-field and Curie–Weiss temperatures (S + 1)/S times as large as these classical ones.", "With a U the couplings and magnons may still be too strong. Classical spins order too low, which can hide that in the temperature.", "An element's sites are numbered as they come in the structure.", "The remaining notes are on the crystal's structure and ground state.", "In our tests on oxides, the gap in r²SCAN with a U missed measured ones by 0.5 eV on average, and was about as often too wide as too narrow.", "r²SCAN+U can choose the wrong magnetic order, or give one to a crystal that really has none."], "values": {"neel_temperature_K": 61, "mean_field_temperature_K": 132, "curie_weiss_temperature_K": -103, "model_keeps_the_order": true, "magnon_bandwidth_meV": 25, "fastest_magnon_speed_km_per_s": 10, "slowest_magnon_speed_km_per_s": 3.1, "mean_spins_with_what_they_induce_μB": {"Mn1": 3.0, "Mn2": 3.0}, "chief_couplings": [{"pair": "Mn1–Mn2", "distance_Å": 3.41, "neighbours": 2, "spins": "opposed", "J_meV": -14.8}, {"pair": "Mn1–Mn2", "distance_Å": 5.23, "neighbours": 2, "spins": "opposed", "J_meV": -0.16}, {"pair": "Mn1–Mn2", "distance_Å": 5.34, "neighbours": 2, "spins": "parallel", "J_meV": 0.8}, {"pair": "Mn1–Mn2", "distance_Å": 5.95, "neighbours": 2, "spins": "parallel", "J_meV": 1.0}, {"pair": "Mn2–Mn2", "distance_Å": 5.2, "neighbours": 2, "spins": "opposed", "J_meV": -0.6}]}, "structure": {"cell": {"a": 5.089, "b": 5.196, "c": 6.82, "alpha": 106.54, "beta": 106.98, "gamma": 99.7}, "sites": [["Li", "2i", 0.2751, 0.6523, 0.2514], ["Mn", "1a", 0, 0, 0], ["Mn", "1b", 0, 0, 0.5], ["P", "2i", 0.3217, 0.649, 0.757], ["O", "2i", 0.1016, 0.9466, 0.2601], ["O", "2i", 0.1054, 0.666, 0.8764], ["O", "2i", 0.2583, 0.7874, 0.5831], ["O", "2i", 0.3094, 0.3412, 0.648], ["O", "2i", 0.3739, 0.2281, 0.0744]], "relaxed_in": "r²SCAN+U (U = 1.7 eV on Mn)", "starting_structure": "a calculated one from the Materials Project"}, "ground_state": {"method": "r²SCAN+U", "program": "dft", "energy_above_hull_meV_per_atom": 18, "magnetic_order": "antiferromagnetic"}, "notes_on_the_results": {"notes": ["They are fitted to E = −Σ J e·e over pairs of unit vectors, so a positive J favours parallel spins. There are 16 couplings, out to 7.2 Å, which take in those of longer bonds. Of the couplings, 11 are too small to tell from none, and taken as none. The fit has no separate term for 2 bonds within that reach. The fit misses the energies by 0.18 meV per spin, where those energies span 34 meV per spin.", "All of one atom's couplings add up to: Mn1 +33.7, Mn2 +34.8 meV. In such a sum each counts as positive where it favours this order. In the model, parallel spins lie 30 meV per spin above this order, with the structure held.", "In the model this order is stable against every small turn, so no spiral, canting or other order lies lower."]}, "run_times": {"this_property": ["r²SCAN+U single point, 27 runs (spin-polarised): from 7 s (16 atoms, 72 k-points) to 22 s (32 atoms, 40 k-points) on 16 vCPUs (AMD EPYC), summing to 6.8 min.", "UppASD, classical Heisenberg Monte Carlo temperature scan with the model's ground state and spin waves (4 spins and 18 couplings per cell, supercells of some thousands of spins): 22 s on 16 vCPUs (AMD EPYC).", "Together these used 1.9 vCPU-hours."]}}